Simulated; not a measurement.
{"material": "amorphous SiO₂/largely crystalline HfO₂ with an oxide layer of 75% Ba and 25% Cs", "family": "dipole layers between amorphous silica and largely crystalline hafnia", "design": {"dopant": "Ba", "codopant": "Cs", "share": 25}, "added_cations_1e14_per_cm2": {"Ba": 5.44, "Cs": 1.81}, "method": "Learned potentials made this structure. NEP89 quenched the two films, and PET-MAD relaxed them, and then, with every mass set to 25 u, melted the middle of the stack at 5000 K, held it at 3200 K for 4.5 ps, cooled it to 1400 K in 9 ps and then to 100 K, and relaxed it. r²SCAN at 500 eV (PAW, Γ point, dipole correction) then relaxed it for up to 12 steps, towards 0.12 eV/Å. Atoms tagged 0 stayed where the potentials put them, and those tagged 2 moved as one body. The undoped stacks' and crystalline oxides' values were calculated beforehand in the DFT code, with the same PAW files. A threshold shift is the vacuum step of a blank, which is the same stack with a layer of HfO₂, less this stack's.", "check_against_measurements": "This method missed its check: for six elements, differences between mean shifts were 0.32 V off, where 0.25 was allowed and predicting no change gives 0.44. That supports a large change's direction, and not its size. The other quantities are unchecked. No measured shift was compared for Ba. No measured shift was compared for Cs.", "limits": "There is no silicon channel, gate metal or fixed charge, and the layer was put at the interface by hand. The potentials have no explicit long-range electrostatics. PET-MAD's energies favour large dipoles more than r²SCAN's do, so it probably exaggerates differences between layers. The slab's free faces can set its gap. The melt's height is fixed by an assumed volume for each oxide, which the added thickness mostly repeats.", "note": "This is one small glass. Its step scatters from glass to glass by 0.6 to 1.2 V, depending on the layer, so only the mean of many is a prediction. A state's shares are as the DFT code divides it among the atoms, and another division would give other shares.", "zero_of_the_shifts": "The blank only adds HfO₂ to HfO₂, which should shift nothing, yet its vacuum step lies 0.26 ± 0.05 V from that of the stack with no layer, for an unknown cause. So the zero of these shifts is unsure by about that much, and those from the blank were mostly more negative than the measured ones.", "threshold_shift_of_all_cells_V": {"mean": -1.542, "standard_error": 0.089, "cells": 127, "mean_from_the_stack_with_no_layer": -1.273}, "r2SCAN": {"vacuum_step_hafnia_less_silica_eV": 0.215, "slab_gap_eV": 3.445, "highest_filled_state_shares": {"O": 0.96, "Si": 0.0, "Hf": 0.04, "Ba": 0.0, "Cs": 0.0}, "lowest_empty_state_shares": {"O": 0.55, "Si": 0.05, "Hf": 0.02, "Ba": 0.36, "Cs": 0.02}, "threshold_shift_V": -1.506, "largest_force_left_eV_per_angstrom": 0.195, "dopants": {"Ba": {"effective_coordination_number": 4.4, "oxygen_bond_angstrom": 2.669, "share_of_its_oxygens_on_Si": 0.35, "share_of_its_oxygens_on_Hf": 0.6}, "Cs": {"effective_coordination_number": 7.47, "oxygen_bond_angstrom": 3.118, "share_of_its_oxygens_on_Si": 0.47, "share_of_its_oxygens_on_Hf": 0.53}}, "Si_O_Si_bridges": 45, "oxygens_on_one_Si": 6, "O_O_bonds": 0}, "structure_from_the_learned_potentials": {"cell_angstrom": [10.5, 10.5, 30.0], "elements": "O Si O Si O O O Si Si Si Si O O O O O O O Si O O O O O O O O Si Si O O O Si Si Si Si O O O O O Si O Si Si O O Si O O O Si Si Si O O Si O O O O O O O O O O Si Si O O Si O O O Hf Hf O O O O Hf Hf O O Hf O O O Hf Hf O Hf O O O O O O Hf Hf Hf O Hf Hf O O O O O O O O O Hf Hf Hf O O O O Hf Hf O O O Hf O O Hf O Hf Hf O Hf O O O O Hf O O O O Ba Ba Ba O O O Ba Ba Ba Cs O Cs O O O", "tags": "000111001000100001110011001000101100001100001110000111111100111110111110122111221122221221111121112222111211111111122221222222111121212122122222111111111111111", "positions_angstrom": [[5.39, 8.342, 5.801], [2.246, 3.444, 5.885], [2.34, 6.485, 7.869], [2.135, 8.527, 11.547], [9.203, 5.284, 10.723], [5.754, 9.849, 12.593], [1.194, 2.421, 5.168], [0.856, 8.887, 6.384], [7.887, 4.571, 10.019], [4.861, 2.137, 6.5], [2.404, 6.354, 6.24], [0.125, 1.775, 7.493], [9.798, 9.932, 10.281], [1.341, 10.381, 5.946], [5.27, 7.155, 8.117], [6.27, 3.005, 6.512], [5.158, 4.375, 8.36], [3.233, 3.49, 10.085], [0.494, 0.494, 10.818], [5.903, 7.232, 12.398], [3.773, 2.955, 5.593], [7.704, 4.504, 8.396], [8.24, 10.26, 13.162], [4.115, 5.518, 11.471], [3.962, 6.274, 5.872], [1.108, 8.76, 7.981], [2.497, 7.89, 10.094], [6.443, 4.4, 7.364], [5.823, 9.786, 6.415], [7.312, 9.922, 5.826], [7.374, 0.481, 10.134], [1.628, 7.661, 5.645], [5.666, 5.636, 11.986], [6.976, 1.913, 10.732], [0.986, 2.712, 8.473], [5.941, 8.342, 8.972], [6.418, 5.698, 6.372], [5.719, 9.681, 8.044], [1.776, 10.087, 11.23], [1.032, 7.708, 12.314], [4.353, 1.982, 8.051], [0.433, 1.247, 5.989], [5.031, 0.62, 5.942], [8.786, 10.09, 6.379], [9.716, 0.458, 13.672], [5.122, 8.579, 10.326], [3.535, 8.533, 12.413], [1.553, 7.498, 8.883], [9.752, 8.802, 6.116], [9.444, 0.815, 5.527], [1.853, 4.984, 5.55], [2.945, 4.347, 11.478], [0.222, 5.187, 10.098], [5.079, 8.552, 11.927], [10.394, 1.042, 12.224], [2.887, 3.729, 12.933], [6.775, 0.449, 13.218], [5.588, 2.492, 10.209], [0.121, 3.906, 9.12], [8.699, 10.322, 7.994], [7.556, 8.445, 9.444], [6.65, 5.362, 10.692], [6.08, 4.767, 13.232], [0.283, 6.642, 9.399], [1.049, 1.638, 9.782], [2.088, 3.343, 7.484], [1.426, 4.997, 11.171], [8.374, 9.898, 9.475], [4.528, 3.12, 9.182], [8.104, 3.037, 10.497], [9.432, 1.747, 14.542], [5.295, 6.881, 6.515], [6.178, 0.485, 21.164], [7.768, 0.566, 24.828], [7.44, 9.316, 23.015], [4.536, 5.534, 20.738], [6.535, 1.348, 16.557], [0.89, 7.574, 21.204], [10.208, 0.571, 24.777], [4.911, 9.322, 22.819], [10.437, 9.712, 14.353], [1.699, 4.246, 17.565], [1.077, 4.066, 23.304], [2.517, 4.065, 24.83], [4.958, 7.57, 24.777], [8.913, 5.816, 24.404], [5.59, 1.851, 18.343], [7.768, 4.066, 24.832], [2.19, 2.316, 23.016], [8.51, 4.023, 17.76], [5.181, 9.25, 20.735], [0.313, 9.058, 19.068], [7.167, 0.716, 19.382], [3.627, 3.862, 20.513], [2.518, 0.565, 24.83], [4.705, 0.359, 16.504], [6.039, 9.46, 19.004], [8.164, 2.325, 18.618], [7.44, 2.317, 23.017], [3.662, 5.815, 24.405], [3.663, 9.314, 24.404], [6.327, 4.067, 23.305], [3.526, 8.284, 20.107], [7.285, 6.103, 19.823], [9.774, 8.981, 20.762], [2.19, 9.316, 23.015], [1.011, 4.014, 21.221], [6.156, 7.525, 21.173], [1.209, 5.602, 18.948], [7.74, 5.955, 17.814], [1.181, 0.483, 21.128], [6.302, 4.686, 20.97], [10.327, 4.023, 16.897], [3.521, 0.736, 20.059], [2.311, 2.385, 20.731], [1.076, 0.566, 23.304], [8.914, 2.316, 24.405], [10.208, 4.071, 24.774], [10.162, 2.323, 22.82], [8.927, 4.777, 19.749], [7.768, 7.566, 24.829], [1.077, 7.566, 23.302], [8.913, 9.316, 24.404], [2.517, 7.564, 24.828], [10.161, 9.325, 22.818], [10.161, 5.825, 22.818], [2.091, 9.641, 19.815], [8.728, 10.498, 20.26], [1.832, 2.529, 18.847], [0.071, 5.696, 20.554], [2.19, 5.814, 23.015], [3.679, 1.307, 17.948], [6.327, 7.566, 23.304], [8.855, 7.279, 20.361], [6.326, 0.565, 23.303], [5.304, 6.182, 19.05], [7.44, 5.815, 23.018], [10.208, 7.571, 24.775], [3.043, 2.77, 16.685], [3.662, 2.315, 24.406], [4.912, 2.322, 22.821], [4.958, 4.07, 24.777], [4.958, 0.568, 24.776], [4.911, 5.825, 22.82], [9.018, 7.794, 12.556], [4.614, 4.158, 15.29], [4.45, 8.187, 17.446], [7.685, 0.005, 17.287], [6.288, 1.016, 14.594], [9.492, 6.401, 14.562], [1.4, 5.916, 14.106], [9.264, 7.862, 16.71], [8.437, 3.929, 13.996], [10.479, 0.892, 17.153], [6.828, 1.79, 12.315], [2.841, 0.74, 14.091], [2.603, 10.038, 17.932], [2.632, 5.499, 16.317], [7.194, 3.368, 16.261]]}, "structure_after_r2SCAN": {"cell_angstrom": [10.5, 10.5, 30.0], "elements": "O Si O Si O O O Si Si Si Si O O O O O O O Si O O O O O O O O Si Si O O O Si Si Si Si O O O O O Si O Si Si O O Si O O O Si Si Si O O Si O O O O O O O O O O Si Si O O Si O O O Hf Hf O O O O Hf Hf O O Hf O O O Hf Hf O Hf O O O O O O Hf Hf Hf O Hf Hf O O O O O O O O O Hf Hf Hf O O O O Hf Hf O O O Hf O O Hf O Hf Hf O Hf O O O O Hf O O O O Ba Ba Ba O O O Ba Ba Ba Cs O Cs O O O", "tags": "000111001000100001110011001000101100001100001110000111111100111110111110122111221122221221111121112222111211111111122221222222111121212122122222111111111111111", "positions_angstrom": [[5.39, 8.342, 5.801], [2.246, 3.444, 5.885], [2.34, 6.485, 7.869], [2.133, 8.456, 11.6], [9.168, 5.273, 10.696], [5.859, 9.76, 12.652], [1.194, 2.421, 5.168], [0.856, 8.887, 6.384], [7.859, 4.516, 10.049], [4.861, 2.137, 6.5], [2.404, 6.354, 6.24], [0.125, 1.775, 7.493], [9.829, 9.887, 10.226], [1.341, 10.381, 5.946], [5.27, 7.155, 8.117], [6.27, 3.005, 6.512], [5.158, 4.375, 8.36], [3.234, 3.491, 10.084], [0.53, 0.467, 10.712], [5.898, 7.166, 12.398], [3.773, 2.955, 5.593], [7.704, 4.504, 8.396], [8.328, 10.443, 13.046], [4.065, 5.49, 11.521], [3.962, 6.274, 5.872], [1.108, 8.76, 7.981], [2.477, 7.857, 10.117], [6.443, 4.4, 7.364], [5.823, 9.786, 6.415], [7.312, 9.922, 5.826], [7.385, 0.431, 10.184], [1.628, 7.661, 5.645], [5.602, 5.561, 12.088], [6.955, 1.874, 10.75], [0.986, 2.712, 8.473], [5.941, 8.342, 8.972], [6.418, 5.698, 6.372], [5.719, 9.681, 8.044], [1.721, 10.006, 11.248], [1.109, 7.579, 12.421], [4.353, 1.982, 8.051], [0.433, 1.247, 5.989], [5.031, 0.62, 5.942], [8.786, 10.09, 6.379], [9.808, 0.685, 13.433], [5.151, 8.577, 10.339], [3.569, 8.552, 12.403], [1.553, 7.498, 8.883], [9.752, 8.802, 6.116], [9.444, 0.815, 5.527], [1.853, 4.984, 5.55], [2.9, 4.326, 11.485], [0.19, 5.19, 10.099], [5.12, 8.517, 11.947], [10.385, 1.24, 11.966], [2.811, 3.632, 12.908], [6.806, 0.45, 13.239], [5.592, 2.448, 10.167], [0.121, 3.906, 9.12], [8.699, 10.322, 7.994], [7.56, 8.426, 9.404], [6.606, 5.184, 10.821], [5.866, 4.745, 13.414], [0.277, 6.634, 9.376], [1.174, 1.572, 9.683], [2.088, 3.343, 7.484], [1.391, 4.973, 11.164], [8.381, 9.872, 9.476], [4.526, 3.118, 9.186], [8.101, 2.967, 10.467], [9.635, 1.963, 14.349], [5.295, 6.881, 6.515], [5.795, -0.322, 21.235], [7.384, -0.207, 24.97], [7.056, 8.543, 23.156], [4.121, 4.552, 20.945], [6.271, 0.951, 16.728], [0.496, 6.806, 21.354], [9.825, -0.202, 24.919], [4.527, 8.549, 22.96], [10.599, 9.92, 13.981], [1.236, 3.734, 17.655], [0.694, 3.293, 23.445], [2.133, 3.292, 24.971], [4.574, 6.798, 24.918], [8.53, 5.043, 24.545], [5.228, 1.12, 18.564], [7.384, 3.293, 24.974], [1.807, 1.543, 23.157], [8.109, 3.406, 18.009], [4.831, 8.453, 20.861], [-0.005, 8.373, 19.083], [6.756, -0.124, 19.42], [3.136, 2.983, 20.551], [2.134, -0.208, 24.971], [4.377, 0.4, 16.308], [5.716, 8.573, 19.105], [7.745, 1.541, 18.479], [7.056, 1.544, 23.158], [3.278, 5.042, 24.546], [3.279, 8.542, 24.545], [5.944, 3.294, 23.446], [3.105, 7.744, 20.12], [6.87, 5.411, 20.072], [9.537, 8.328, 20.871], [1.806, 8.543, 23.157], [0.559, 3.32, 21.363], [5.809, 6.768, 21.336], [0.844, 4.958, 19.149], [7.246, 5.335, 18.08], [0.717, -0.335, 21.191], [5.918, 3.843, 21.142], [9.829, 3.571, 17.008], [2.998, 0.229, 20.026], [1.644, 1.673, 20.742], [0.693, -0.207, 23.446], [8.53, 1.544, 24.547], [9.825, 3.298, 24.915], [9.779, 1.55, 22.961], [8.48, 4.063, 19.964], [7.385, 6.793, 24.97], [0.694, 6.793, 23.443], [8.529, 8.543, 24.546], [2.134, 6.792, 24.969], [9.778, 8.552, 22.959], [9.777, 5.052, 22.96], [1.769, 9.116, 19.687], [8.366, 9.712, 20.256], [1.166, 1.925, 18.866], [-0.346, 5.025, 20.738], [1.806, 5.042, 23.156], [3.322, 0.85, 17.975], [5.943, 6.793, 23.445], [8.512, 6.631, 20.425], [5.943, -0.208, 23.444], [4.797, 5.393, 19.325], [7.056, 5.042, 23.159], [9.825, 6.798, 24.916], [2.677, 2.441, 16.899], [3.279, 1.542, 24.547], [4.529, 1.549, 22.962], [4.574, 3.297, 24.918], [4.575, -0.205, 24.917], [4.527, 5.052, 22.961], [9.112, 7.946, 12.875], [4.281, 3.603, 15.278], [3.89, 7.099, 17.691], [7.213, -0.691, 17.296], [6.449, 0.908, 14.694], [9.297, 6.345, 14.798], [1.109, 5.602, 14.203], [8.639, 7.388, 17.312], [8.149, 3.916, 14.451], [10.125, 0.292, 16.905], [6.667, 1.786, 12.326], [2.762, 0.608, 13.948], [2.362, 9.524, 17.819], [2.223, 5.076, 16.451], [6.758, 3.01, 16.488]]}, "run_times": ["melt and quench of 2 cells with the learned potential PET-MAD, 64 runs (159 atoms): 1,975 to 6,452 s each on 4 vCPUs (AMD EPYC, Intel Xeon).", "r²SCAN relaxation, 127 runs (159 atoms): 155 to 1,009 s each on 16 vCPUs (AMD EPYC, Intel Xeon).", "HSE06 single point, 4 runs (159 atoms): 439 to 896 s each on 16 vCPUs (AMD EPYC, Intel Xeon).", "r²SCAN relaxation (159 atoms): 468 s on 16 vCPUs (AMD EPYC)."]}